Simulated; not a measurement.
{"formula": "Sc5ZrRu4", "space_group": "P4/mmm", "property": "plasma frequency and Fermi velocity", "method": {"name": "r²SCAN", "program": "The DFT code and BoltzTraP2 26.3.1", "known_error": "In our tests on 28 metals, its plasma frequencies missed the measured ones by 13% in the median and were mostly too high, most of all in the magnets Fe and FeSn, at 1.7 and 2.6 times the measured."}, "notes": ["BoltzTraP2 interpolated the bands from 1936 irreducible k-points. The sums over the Fermi surface are at 300 K, without spin–orbit coupling. The plasma frequency is Drude's, unscreened. All electrons are taken to have one mean free path λ, which isn't calculated. Correlations that make electrons heavier are left out.", "These are the figures of the magnetic order that is given, and can change much with that order."], "caution": "The crystal's structure or ground state is in some doubt; see the notes after the results.", "values": {"plasma_frequency_eV": 4.81, "rms_fermi_velocity_1e5_m_per_s": 4.83, "resistivity_times_mean_free_path_1e-16_ohm_m2": 11.2, "lowest_plasma_frequency_eV": 3.44, "highest_plasma_frequency_eV": 5.36, "resistivity_times_mean_free_path_along_best_axis_1e-16_ohm_m2": 9.42, "resistivity_times_mean_free_path_along_worst_axis_1e-16_ohm_m2": 18.3, "spin_polarisation_of_current_percent": 1}, "structure": {"cell": {"a": 3.205, "c": 17.447}, "sites": [["Sc", "1a", 0, 0, 0], ["Sc", "2g", 0, 0, 0.1815], ["Sc", "2g", 0, 0, 0.3605], ["Zr", "1d", 0.5, 0.5, 0.5], ["Ru", "2h", 0.5, 0.5, 0.092], ["Ru", "2h", 0.5, 0.5, 0.2774]], "relaxed_in": "r²SCAN", "starting_structure": "a calculated one from the Alexandria database"}, "ground_state": {"method": "r²SCAN", "program": "dft", "energy_above_hull_meV_per_atom": 117, "magnetic_order": "ferromagnetic", "kind_of_order_is_decided_in_this_method": false}, "notes_on_the_results": {"notes": ["The plasma frequency is 5.36 eV in the ab plane and 3.44 along c, with a root mean square of 4.81.", "The resistivity times λ is 9.42 × 10⁻¹⁶ Ω m² in the ab plane and 18.3 along c, with a harmonic mean of 11.2.", "The mean plasma frequency is 3.42 eV for the majority spin and 3.38 eV for the minority spin, which add in squares. In these sums the two spins have 0.31 and 0.37 states per eV and atom, with root-mean-square velocities of 5.06 and 4.62 × 10⁵ m/s. With one relaxation time, the current's spin polarisation is 1%, in favour of the majority spin.", "The remaining notes are on the crystal's structure and ground state.", "The magnetic order is undecided, since the lowest states are too close to rank with confidence. DFT often gives a metal weak moments that the real one lacks, so this one's may not be real."]}, "run_times": {"this_property": ["r²SCAN single point with band energies, 12 runs (10 atoms, 512 k-points, spin-polarised): from 13 s (bands at 57 k-points) to 46 s (bands at 320 k-points) on 16 vCPUs, summing to 6.3 min.", "BoltzTraP2, band interpolation and Boltzmann transport, 5 runs (10 atoms, 19 bands): from 8 s (57 irreducible k-points) to 44 s (1,936 irreducible k-points) on 4 vCPUs (AMD EPYC), summing to 90 s.", "Together these used 1.8 vCPU-hours."]}}